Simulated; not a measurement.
{"formula": "Ta2Co3Ru", "space_group": "P6_3/mmc", "property": "magnetic ground state among collinear orders", "method": {"name": "r²SCAN", "program": "dft", "known_error": "On metals of V to Ni other than oxides and halides in our tests, it told rightly whether a magnet has a net moment or is an antiferromagnet in 82 of 96, made strong magnets' net moments 14% too large on average, and gave moments to 13 of 22 that have no magnetic order. Its competing phases and elements may have used any of our builds. Put on one zero, their energies agreed within 0.13 meV per atom in nine of ten, but about one magnetic run in fifty ended in another state."}, "notes": ["The moments are spins alone, and a site's is that within a sphere whose radius is about 0.4 of its atom's shortest bond.", "The values with spin–orbit coupling rest on a further run, with no atom moved and the spins started along c. All the others leave it out.", "r²SCAN puts the magnetic metals Cr, Fe and Co too low in energy beside many of their compounds, so one that has been made can seem unstable, most of all where that element is among its competing phases.", "Plain r²SCAN's moments in the antiferromagnetic metals that we tested were about right where the measured ones are large, but 1 to 2 μB too high where those are about 2 μB or less. Plain r²SCAN also gives moments, small or large, to many metals that have no magnetic order."], "caution": "Some of these results are doubtful; see the notes after them.", "values": {"magnetic_order": "antiferromagnetic", "kind_of_order_is_decided_in_this_method": true, "net_moment_μB_per_formula_unit": 0.0, "site_moments_μB": {"Ta": [0.09, -0.09], "Co": [1.51, -1.51, 1.33, -1.33]}, "with_spin_orbit": {"sizes_of_spin_moments_μB": {"Co": {"from": 1.33, "to": 1.51}}}, "without_it_on_the_same_k_points": {"sizes_of_spin_moments_μB": {"Co": {"from": 1.33, "to": 1.51}}}, "list_of_orders": [{"order": "the ground state's order (spins opposed in none of the Co–Co pairs at 2.30 Å, 2/3 at 2.45 Å and 1/3 at 4.35 Å)", "energy_meV_per_magnetic_atom": -22}, {"order": "parallel spins", "energy_meV_per_magnetic_atom": 0}, {"order": "spins opposed in none of the Co–Co pairs at 2.30 Å, none at 2.45 Å and half at 4.35 Å", "energy_meV_per_magnetic_atom": 7.0}, {"order": "spins opposed in none of the Co–Co pairs at 2.30 Å, 2/3 at 2.45 Å and 2/3 at 4.35 Å", "energy_meV_per_magnetic_atom": 7.7}]}, "structure": {"cell": {"a": 4.776, "c": 8.097}, "sites": [["Ta", "4f", "1/3", "2/3", 0.0729], ["Co", "6h", 0.8283, 0.6566, 0.25], ["Ru", "2a", 0, 0, 0]], "relaxed_in": "r²SCAN", "starting_structure": "a calculated one, made by putting other elements into a structure from the Materials Project or the Crystallography Open Database and relaxing it with the learned potential PET-OMat"}, "ground_state": {"method": "r²SCAN", "program": "dft", "energy_above_hull_meV_per_atom": 74}, "notes_on_the_results": {"notes": ["By their coarse meshes of k-points, the list's energies can be several meV off.", "Spins are parallel out to 2.32 Å, and opposed in 2/3 of the Co–Co pairs at 2.46 Å.", "This is the lowest state found from 14 collinear starts. The list's distances and energies, per Co, are from rougher runs with fewer k-points, on the structure relaxed from parallel spins. With the two compared states relaxed and with the full k-points, this state lies 31 meV per Co below parallel spins. The list leaves out further states, from +21 up.", "In its magnetic order, a distortion strains the crystal by up to 0.3%, which is averaged out in the structure that is given."]}}